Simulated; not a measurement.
{"formula": "Ba8SrPd4", "space_group": "C2/m", "property": "orbital make-up of the electronic states", "method": {"name": "r²SCAN, with Löwdin's projections of the states", "program": "our DFT code", "known_error": "In our tests on 61 crystals, our DFT code and VASP agreed within 0.05 eV on a centre and 1 point on a share nine times in ten, but another choice of orbitals often changes a share by 10 to 60% of itself, and typically moves a centre by 0.1 eV, or by 0.3 for an early metal's d and 0.7 for a metal's p."}, "notes": ["Our DFT code projects the states on free atoms' orbitals, made orthogonal by Löwdin's method, and our own script averages over energy, so counts and shares are approximate."], "caution": "Some of these results are doubtful; see the notes after them.", "values": {"filled_shells": null, "shares_at_the_fermi_level_percent": null}, "structure": {"cell": {"a": 22.675, "b": 4.626, "c": 15.524, "beta": 131.75}, "sites": [["Ba", "4i", 0.0402, 0, 0.7361], ["Ba", "4i", 0.2933, 0, 0.9325], ["Ba", "4i", 0.3366, 0, 0.6563], ["Ba", "4i", 0.3606, 0, 0.4014], ["Sr", "2a", 0, 0, 0], ["Pd", "4i", 0.1478, 0, 0.4678], ["Pd", "4i", 0.335, 0, 0.1735]], "relaxed_in": "r²SCAN", "starting_structure": "a calculated one from the Alexandria database"}, "ground_state": {"method": "r²SCAN", "program": "our DFT code", "energy_above_hull_meV_per_atom": 22, "magnetic_order": "ferromagnetic", "kind_of_order_is_decided_in_this_method": false}, "notes_on_the_results": {"notes": ["A run for this analysis departs from the ground state's: a moment differs by 0.51 μB. So one of the two isn't converged, or they are in different states. For that reason its figures, which follow, don't count as the crystal's values. Filled states per atom, of the shells that this analysis covers, with their centre, and in brackets their mean energies around the 10% and the 90% mark: Ba 5p, 6.0 electrons at −14.27 eV (−14.46 to −14.12); Pd 4d, 9.7 electrons at −2.89 eV (−3.10 to −2.73). Energies are from the Fermi level, and states are counted down to −12 eV, or −17 for Ba 5p. A shell may have gaps between its marks, and a little weight in a distant band can pull either one far out.", "A run for this analysis departs from the ground state's: a moment differs by 0.51 μB. So one of the two isn't converged, or they are in different states. For that reason its figures, which follow, don't count as the crystal's values. States at the Fermi level, per eV and per atom of each element: Ba 5d 0.502, Sr 4d 0.861 and Pd 4d 0.028. So the states there are 56% Ba 5d, 12% Sr 4d, 2% Pd 4d and 30% in other orbitals. The d shells of Ba and Sr are wide enough to take in part of their neighbours' states, so their shares can be too high. All the states, of both spins, per eV and atom: 0.549 at the Fermi level. Below it they average 0.598 over 0.3 eV and 0.477 over 1.5 eV, and above it 0.682 and 1.315. Within 1.5 eV of the Fermi level, and averaged over about 0.1 eV, that density is highest (2.07) at +1.35 eV. It is lowest (0.12) at −1.25 eV.", "The remaining notes are on the crystal's structure and ground state.", "The magnetic order is undecided, since no order with opposed spins was tried. DFT often gives a metal weak moments that the real one lacks, so this one's may not be real."]}, "run_times": {"this_property": ["Our DFT code, r²SCAN single point with density of states, 4 runs (13 atoms, 8×8×8 k-mesh, 15×15×15 k-mesh for the density of states, spin-polarised): 19 to 22 min each on 16 vCPUs (AMD EPYC), summing to 84 min.", "Our DFT code, r²SCAN single point with density of states, 4 runs (13 atoms, 12×12×12 k-mesh, 15×15×15 k-mesh for the density of states, spin-polarised): 20 to 26 min each on 32 vCPUs (AMD EPYC), summing to 96 min.", "Together these used 74 vCPU-hours.", "Of these, the runs added for the analysis of the shells (methods run: r²SCAN) used 35 vCPU-hours.", "Of these, the runs added for the analysis of the Fermi level (methods run: r²SCAN) used 39 vCPU-hours.", "A calculation may also rest on runs that weren't added for it."]}}